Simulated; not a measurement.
{"formula": "Mg2AgGaAl", "space_group": "P2_1/m", "property": "optical response and colour of a metal", "method": {"name": "r²SCAN", "program": "dft", "known_error": "In our tests on 21 metals, its reflectance near 633 nm missed the measured one by 4 percentage points in the median, but by 19 to 28 in copper, TiN and AuAl₂, and in an earlier test by 38 in VN."}, "notes": ["The spectrum is that of independent particles, without local fields or spin–orbit coupling. The free electrons' damping isn't calculated, but taken as 0.1 eV. The transitions between bands are smeared by 0.1 eV, and their lifetimes, which would smooth peaks and dips, are left out.", "A reflectance is a flat surface's at normal incidence, and the colour is that of its mirror reflection in daylight. They and ε are means over polarisations. The film is free-standing and has that mean ε, and the sunlight is AM1.5G. The sphere is far smaller than the wavelength, and a value for a range is a mean over photon energy.", "r²SCAN puts the filled d bands of Ag too high, so any transitions from them begin too low, in a true metal by some tenths of an eV.", "The lowest plasmon is taken as the first energy at which ε₁ rises through zero with an ε₂ under 2, or under 5 if that zero is sharp. The strongest peak of energy loss can lie far higher. Over 8 eV ε₁ often grazes zero, so the plasmon can be many eV wide, and another zero could have counted. Its energy hasn't been tested against measurement."], "values": {"unscreened_plasma_energy_of_free_electrons_eV": 5.38, "least_unscreened_plasma_energy_over_polarisations_eV": 4.45, "polarisation_of_plasmon_and_onset": "in the direction in which the crystal conducts best", "lowest_plasmon_eV": 12.05, "interband_onset_eV": null, "reflectance_percent": {"450 nm": 76, "550 nm": 72, "633 nm": 66, "650 nm": 65}, "permittivity_at_633_nm": {"ε1": 0.47, "ε2": 42}, "interband_ε2": {"0.5 eV": 63, "0.75 eV": 48, "1 eV": 33, "1.25 eV": 33, "1.5 eV": 38, "2 eV": 44, "3 eV": 14, "5 eV": 2.3}, "colour_CIELAB": {"L*": 88, "a*": -2, "b*": -3, "C*": 4}, "sunlight_absorbed_by_an_opaque_piece_percent": 30, "daylight_through_a_10_nm_film_percent": 9, "width_of_hyperbolic_range_eV": 0.0, "absorption_of_a_small_sphere_in_water_um2_per_um3": {"400 to 700 nm": 7.6, "700 to 1350 nm": 3.8}, "mean_interband_ε2_from_800_to_2500_nm": 41}, "structure": {"cell": {"a": 6.508, "b": 4.221, "c": 7.369, "beta": 110.86}, "sites": [["Mg", "2e", 0.0302, 0.25, 0.1902], ["Mg", "2e", 0.6294, 0.25, 0.4149], ["Ag", "2e", 0.0991, 0.25, 0.6174], ["Ga", "2e", 0.6433, 0.25, 0.8028], ["Al", "2e", 0.3418, 0.25, 0.9779]], "relaxed_in": "r²SCAN", "starting_structure": "a calculated one from the Alexandria database"}, "ground_state": {"method": "r²SCAN", "program": "dft", "energy_above_hull_meV_per_atom": 45, "magnetic_order": "none"}, "notes_on_the_results": {"notes": ["The free electrons' plasma energy is 5.38 eV (5.9 at 6° from a, 5.7 along b and 4.4 nearly perpendicular to the ab plane). The plasmon is given for light polarised in the direction in which the crystal conducts best. With the transitions between bands, the lowest plasmon lies at 12.05 eV, where that polarisation's ε₁ rises through zero and ε₂, with the free electrons' part, is 0.45.", "Up to 8 eV, the mean ε₂ of the transitions between bands has a local peak of 45 at 2.1 eV. For light polarised in the direction in which the crystal conducts best, the ε₂ of the transitions between bands is already over 1 at 0.3 eV, the lowest energy that is looked at, so no onset is given. A clear window, in which it stays under 1 just above the plasmon, is looked for only where the plasmon lies under 5 eV.", "At 633 nm, by axis, ε is −16 + 34i at 18° from a, −1.4 + 35i at 38° from c and 18 + 56i along b. Depending on the polarisation, the reflectance runs from 63 to 71%, a contrast of 7 points by the unrounded values.", "The absorption of a small sphere of it in water has no strong, clear peak between 0.5 and 5 eV, but rises to 133 μm² per μm³ by 5 eV. The sphere's plasmon needs ε₁ near −3.5 and a small ε₂.", "From 1.06 eV to 2.05 eV, ε₁ is negative for one polarisation and positive for another. But to count as hyperbolic it has to be larger in size than ε₂ in both, and no such range is 0.05 eV wide. Within that stretch it comes nearest at 1.92 eV, where ε is −15 + 35i at 18° from a and 21 + 48i along b."]}, "run_times": {"this_property": ["r²SCAN single point with independent-particle optics (10 atoms, 300 k-points, 150-point k-mesh for the optics, 113 bands, k·p interpolation between the k-points): 3.0 min on 4 vCPUs (Intel Xeon)."]}}